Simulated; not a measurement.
{"formula": "Mn2Ga3", "space_group": "P4/m", "property": "magnetic ground state among collinear orders", "method": {"name": "r²SCAN", "program": "dft", "known_error": "On metals of V to Ni other than oxides and halides in our tests, it told rightly whether a magnet has a net moment or is an antiferromagnet in 82 of 96, made strong magnets' net moments 14% too large on average, and gave moments to 13 of 22 that have no magnetic order. Its competing phases and elements may have used one too. Put on one zero, their energies agreed within 0.13 meV per atom in nine of ten, but about one magnetic run in fifty ended in another state."}, "notes": ["The moments are spins alone, and a site's is that within a sphere whose radius is about 0.4 of its atom's shortest bond.", "A label such as Ga1 counts that element's sites, in the structure's order.", "r²SCAN can give a metal moments that are too large, or that the real one lacks, and can choose the wrong order.", "r²SCAN's large moments on Mn made several metals' volumes over 5% too large in our tests."], "caution": "Some of these results are doubtful; see the notes after them.", "values": {"magnetic_order": "antiferromagnetic", "kind_of_order_is_decided_in_this_method": true, "net_moment_μB_per_formula_unit": 0.0, "site_moments_μB": {"Mn": [3.42, -3.42], "Ga1": [0.07, -0.07]}, "list_of_orders": [{"order": "the ground state's order (spins opposed in none of the Mn–Mn pairs at 2.81 Å, none at 3.69 Å and all at 3.83 Å)", "energy_meV_per_magnetic_atom": -74}, {"order": "spins opposed in all of the Mn–Mn pairs at 2.81 Å, none at 3.69 Å and none at 3.83 Å", "energy_meV_per_magnetic_atom": -6.3}, {"order": "parallel spins", "energy_meV_per_magnetic_atom": 0}, {"order": "spins opposed in 1/3 of the Mn–Mn pairs at 2.81 Å, all at 3.69 Å and all at 3.83 Å", "energy_meV_per_magnetic_atom": 0.8}]}, "structure": {"cell": {"a": 6.202, "c": 3.749}, "sites": [["Mn", "4j", 0.1972, 0.3813, 0], ["Ga", "1a", 0, 0, 0], ["Ga", "1d", 0.5, 0.5, 0.5], ["Ga", "4k", 0.1053, 0.6857, 0.5]], "relaxed_in": "r²SCAN", "starting_structure": "a calculated one from the Alexandria database"}, "ground_state": {"method": "r²SCAN", "program": "dft", "energy_above_hull_meV_per_atom": 28}, "notes_on_the_results": {"notes": ["By their coarse meshes of k-points, the list's energies can be several meV off.", "Spins are parallel out to 2.85 Å, and opposed in all of the Mn–Mn pairs at 3.75 Å and in none at 3.77 Å. The spins form alternating (001) layers, 3.7 Å apart.", "This is the lowest state found from 13 collinear starts. The list's distances and energies, per Mn, are from rougher runs with fewer k-points, on the structure relaxed from parallel spins. With the two compared states relaxed and with the full k-points, this state lies 84 meV per Mn below parallel spins. The list leaves out further states, from +32 up."]}}